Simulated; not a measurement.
{"formula": "Mn7CrO16", "space_group": "P2/m", "property": "refractive index and optical absorption", "method": {"name": "r²SCAN+U by independent particles, moved to HSE06's gap, without excitons, local fields, phonons or spin–orbit coupling", "program": "dft", "known_error": "We have no test on magnets, and in our tests on 54 other crystals with direct gaps over 1.2 eV, it missed the refractive index measured below the gap by 3% on average."}, "notes": ["The onsets share the error of HSE06's gap. In our tests on 44 magnetic insulators of 3d metals, HSE06 missed the measured gap, mostly an edge of absorption, by 0.7 eV on average, and was usually too wide.", "Coordinates of k are in the reciprocal axes of the conventional cell.", "The remaining notes are on the crystal's structure and ground state.", "In our tests on oxides, the gap in r²SCAN with a U missed measured ones by 0.5 eV on average, and was about as often too wide as too narrow.", "r²SCAN+U can choose the wrong magnetic order, or give one to a crystal that really has none."], "caution": "Some of these results are doubtful; see the notes after them.", "structure": {"cell": {"a": 5.719, "b": 5.713, "c": 8.088, "beta": 90.11}, "sites": [["Mn", "1a", 0, 0, 0], ["Mn", "1d", 0.5, 0, 0], ["Mn", "1f", 0, 0.5, 0.5], ["Mn", "4o", 0.2496, 0.2496, 0.7507], ["Cr", "1h", 0.5, 0.5, 0.5], ["O", "2m", 0.0283, 0, 0.765], ["O", "2m", 0.47, 0, 0.7651], ["O", "2n", 0.0289, 0.5, 0.7353], ["O", "2n", 0.4683, 0.5, 0.7365], ["O", "4o", 0.2488, 0.2794, 0.5161], ["O", "4o", 0.2499, 0.2207, 0.9859]], "relaxed_in": "r²SCAN+U (U = 1.7 eV on Mn and 1 eV on Cr)", "starting_structure": "a calculated one from the Materials Project"}, "values": {"refractive_index_at_long_wavelengths": 2.42, "electronic_permittivity": 5.88, "refractive_index_at_589_nm": 2.63, "refractive_index_at_589_nm_by_polarisation": {"at 16° from c": 2.58, "along b": 2.58, "at 16° from a": 2.72}, "birefringence_at_long_wavelengths": 0.046, "birefringence_at_589_nm": 0.139, "abbe_number": null, "onset_of_direct_absorption_at_1_per_μm_eV": 2.32, "onset_above_band_gap_eV": 0.12, "onset_of_direct_absorption_at_10_per_μm_eV": 2.77, "direct_absorption_at_589_nm_per_μm": 0, "efficiency_of_an_ideal_solar_cell_0.5_μm_thick_by_direct_absorption_percent": 14.7}, "ground_state": {"method": "r²SCAN+U", "program": "dft", "energy_above_hull_meV_per_atom": 93, "magnetic_order": "ferromagnetic"}, "notes_on_the_results": {"notes": ["Every transition is moved up by 1.44 eV, which makes the least direct gap 2.23 eV, as in HSE06. The band gap in HSE06 is 2.20 eV, and without phonons nothing is absorbed between the two. The calculated cell is nearly 2 copies of a smaller one, whose bands it folds together, so the least direct gap here may be an indirect gap of that smaller cell.", "The transition across r²SCAN+U's least direct gap, at the zone-boundary point k = (0, 0.5, 0) in this cell's folded zone, is forbidden or nearly so: its Kane energy 2|p|²/m is under 0.01 eV. The first transition at that point whose mean Kane energy is 1 eV or more lies 2.51 eV higher.", "The polarisations' onsets lie close together: their spread, from where one reaches 1 per μm to where all do, is 0.03 eV.", "Up to 9 eV, the mean ε₂, smoothed by 0.1 eV, has peaks of 0.96 at 2.4 eV, 1.4 at 2.8 eV, 8.8 at 5.4 eV and 8.8 at 7.4 eV.", "The mean index rises by 0.0187 from 656 to 486 nm, for an Abbe number of 87.3, which doesn't count, since the crystal absorbs at or near those wavelengths.", "Sunlight (AM1.5G) offers 10.7 mA/cm² above the band gap of 2.20 eV, of which a film 500 nm thick on a mirror, with no reflection at its front, absorbs 8.5. With only the radiative loss of a perfect absorber with that gap, a film's efficiency would be 14.7%. That is as uncertain as the absorption near the edge.", "The shift exceeds the gap that it corrects, so the strength of the absorption near the edge is uncertain. Where that absorption is strong, the index is uncertain too, even at long wavelengths. In a magnet one shift for all transitions is crude, and those within an ion's own shell, which colour many such crystals, are missing."]}, "run_times": {"this_property": ["HSE06 single point with band energies (24 atoms, 36 k-points, bands at 7 k-points, spin-polarised): 96 s on 16 vCPUs (AMD EPYC).", "r²SCAN+U single point with independent-particle optics (24 atoms, 160 k-points, 221 bands, k·p interpolation between the k-points, spin-polarised): 2.1 min on 16 vCPUs (AMD EPYC).", "r²SCAN+U single point with independent-particle optics (24 atoms, 160 k-points, 1 k-point for the optics, 70 empty bands, spin-polarised): 74 s on 16 vCPUs (AMD EPYC).", "Together these used 79 vCPU-minutes."]}}